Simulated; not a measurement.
{"step": "CH2C(CH)NH2* → CH2C(C)NH2* + H*", "face": "β-Mo₂N(001)", "about": "Part of a network of reactions for the thermal atomic layer deposition of Mo2N on itself. The slab was cut from the crystal at rev-vdW-DF2's lattice (a = 4.244, c = 7.987 Å), and is 10.3 Å thick, with its lowest 67% of atoms held and Mo and N outermost. In rev-vdW-DF2 it had the lowest surface energy of 12 endings with the film's own formula, of 8 low-index faces that aren't polar, each in its smallest cell. In rev-vdW-DF2's tests of this slab with Cl, CO and an adatom, a finer k-mesh than the energies' moved an energy of adsorption by up to 0.03 eV (1.3%), a wider cell (where the site was the same) by 0.01 eV (0.4%), and more held layers by 0.01 eV (0.6%), where the percentages are of those energies' mean size. In rev-vdW-DF2 3.5% of the bulk crystal's phonon modes are imaginary, down to 125i cm⁻¹, so it may distort, though this slab didn't. By that functional's static energies this ending would take up more N wherever the film is stable, so a lone fragment here binds to a face that would probably be partly covered. Vibrations are taken on a rigid slab, so by the reduced mass the stretch of a bond to one of its N, other than H's, can be a quarter or more too low. The film is taken to be this form of the crystal, though it may grow in another, or be amorphous.", "method": "Plane-wave PAW DFT in our DFT code. rev-vdW-DF2 made the structures and vibrations, from starts that learned potentials proposed, and r²SCAN+rVV10, optB88-vdW and RPBE are single points on those structures. optB88-vdW is close kin to rev-vdW-DF2, so their agreement shows little, and RPBE has no dispersion, so it binds large fragments too weakly. A star marks what is adsorbed. Each fragment is alone in its cell on a clean face, where a film that grows is crowded and rough. Energies are electronic, with no zero-point energy unless they say so. The slab is Mo72N36, with its lowest 72 atoms held, in a cell of 1.08 nm² by 25 Å, with a dipole correction. Its k-mesh is 2×2 shifted for structures and 3×3 shifted for energies, which are extrapolated from a Gaussian smearing of 0.2 eV. Each energy had a search for lower electronic states. rev-vdW-DF2's also tested for a magnet, and the other methods have spin only where it found one. Wavenumbers are with the slab held still, so by the reduced mass the stretch of a bond to one of its atoms is too low, by up to about half where that atom is much the lighter. Reactants and products are each at their lowest found, and apart, from runs that aren't among those timed here. Atoms count as bonded within 1.22 times the sum of their covalent radii plus 0.1 Å, and hollows of different stacking aren't told apart.", "search": "The learned potential PET-MAD began 18 scans and 40 guesses with the bonds half made, and refined the lowest, which it also tried at 24 other places. Another learned potential climbed from 32 copies of the lowest tops. DFT tried 3 of the lowest paths, and a lower one may exist. Moves between sites and conformers are taken to be faster than the step. One calculator jumped between all these structures, which is the likely cause of any warning on its trajectory's energy.", "known_errors": ["Against 15 barriers of small molecules on Ru, Rh, Ir and NiAl, derived from measurements (three are those of functionals that match molecular beams, one of them RPBE), the mean absolute error was 0.41 eV (46% of the mean size) in rev-vdW-DF2, 0.50 (55%) in r²SCAN+rVV10, 0.35 (39%) in optB88-vdW and 0.16 (18%) in RPBE. On average rev-vdW-DF2 put the 7 from the gas 0.56 eV (77%) too low, the 5 splittings on the surface 0.29 eV (31%) too low and the 3 recombinations 0.28 eV (22%) too high. In rev-vdW-DF2, 29 differences between them of over 0.2 eV (0.87 on average) were 58% off, and 86% had the right sign. So rev-vdW-DF2 missed our pass mark (0.2 eV and 25%, with differences under 50% off and 85% right in sign). RPBE met it. Trends between faces are barely tested. No measured case had a halogen, a precursor or a large ligand, or was on Mo or a silicide.", "A random 162 steps were searched again on PET-MAD alone, about three times as hard and from another seed. In rev-vdW-DF2 its top was over 0.1 eV lower (about 14% of a typical barrier) in 24, and that much higher in 11. Only 10 of the lower ones were converged saddles that lead to the products, and those were at most 0.5 eV lower.", "As a test of the program alone, VASP made r²SCAN+rVV10 single points on the same structures for 1099 steps of smaller fragments without spin. Its barriers differed from our DFT code's by a mean 0.004 eV (0.6% of their mean size), and by at most 0.03."], "outcome": "The top is a saddle that was converged on DFT's forces, with a negative curvature along its mode. DFT relaxations from its two sides gave the structures before and after it. Those could stop at 0.05 eV/Å, so either may be a shelf and no true minimum.", "top_above_the_reactants_eV": {"rev-vdW-DF2": 0.32, "r²SCAN+rVV10": 0.33, "optB88-vdW": 0.38, "RPBE": 0.34, "range": "0.06 eV, 18% of their mean size (0.06 eV without RPBE)"}, "reaction_energy_eV": {"rev-vdW-DF2": -0.06, "r²SCAN+rVV10": -0.03, "optB88-vdW": 0.01, "RPBE": -0.02, "range": "0.07 eV, of values near zero (0.07 eV without RPBE)", "signs": "too near zero to tell"}, "rates": {"about": "By transition-state theory, at kT/h over the highest in free energy of the top and the two sides, with no tunnelling, diffusion or count of equivalent paths. Where two fragments meet, a constant is per site, and is to be multiplied by both coverages. The adsorbate's atoms vibrate harmonically on a rigid slab, with imaginary modes and those under 50 cm⁻¹ raised to that, which understates the entropy of what is loosely bound.", "°C": [200, 300, 400], "forward": {"rev-vdW-DF2_zero_point_change_to_the_top_eV": -0.1, "rev-vdW-DF2_prefactor_over_the_top_at_300_°C_per_s": "7.5e+12", "log10_rate_constant_per_s": {"rev-vdW-DF2": [10.5, 11.0, 11.3], "r²SCAN+rVV10": [10.4, 10.9, 11.2], "optB88-vdW": [9.8, 10.4, 10.8], "RPBE": [10.2, 10.7, 11.1], "range": [0.7, 0.6, 0.5], "range_without_RPBE": [0.7, 0.6, 0.5]}}, "backward": {"rev-vdW-DF2_zero_point_change_to_the_top_eV": 0.04, "rev-vdW-DF2_prefactor_over_the_top_at_300_°C_per_s": "5.4e+12", "log10_rate_constant_per_s": {"rev-vdW-DF2": [8.3, 9.1, 9.6], "r²SCAN+rVV10": [8.5, 9.3, 9.8], "optB88-vdW": [8.4, 9.1, 9.7], "RPBE": [8.5, 9.2, 9.8], "range": [0.2, 0.2, 0.2], "range_without_RPBE": [0.2, 0.2, 0.2]}}}, "in_rev-vdW-DF2": {"apart": {"CH2C(CH)NH2*": "C to 2 Mo; H to 1 Mo; C to 1 Mo (×2); N to 1 Mo", "CH2C(C)NH2*": "C to 3 Mo; C to 1 Mo (×2); N to 1 Mo", "H*": "H to 4 Mo"}, "along_the_path": {"before": {"eV_against_the_top_on_the_structures_mesh": -0.33, "parting_C1–H2_Å": 1.15, "bonded": "C to 2 Mo; H to 1 Mo; C to 1 Mo (×2); N to 1 Mo"}, "top": {"eV_against_the_top_on_the_structures_mesh": 0.0, "parting_C1–H2_Å": 1.61, "bonded": "C to 3 Mo; H to 1 Mo; C to 1 Mo (×2); N to 1 Mo"}, "after": {"eV_against_the_top_on_the_structures_mesh": -0.22, "parting_C1–H2_Å": 2.38, "bonded": "C to 4 Mo; H to 1 Mo; C to 2 Mo; C to 1 Mo; N to 1 Mo"}}, "at_the_top": {"bonds_to_the_slab_Å": {"C1–Mo(s)": [2.1, 2.15, 2.42], "H2–Mo(s)": [1.77], "C3–Mo(s)": [2.33], "C4–Mo(s)": [2.29], "N7–Mo(s)": [2.24]}, "own_bonds_Å": {"C1–C3": 1.42, "C3–C4": 1.43, "C4–H5": 1.09, "C4–H6": 1.09, "C3–N7": 1.46, "N7–H8": 1.02, "N7–H9": 1.02}, "bader_charge_e": -1.07, "bader_charges_e": {"C1": -0.64, "H2": -0.17, "C3": 0.16, "C4": -0.22, "H5": 0.01, "H6": 0.05, "N7": -1.04, "H8": 0.39, "H9": 0.38}, "work_function_eV": {"clean": 4.15, "with_it": 3.64}, "d_band_centre_of_the_bonded_atoms_when_clean_eV": -0.3, "largest_move_of_a_slab_atom_Å": 0.16, "wavenumbers_cm-1": "720i 172 206 247 330 361 377 492 568 575 618 672 736 812 856 936 991 1102 1239 1370 1426 1544 1668 3019 3101 3346 3437", "structure_Å": "C1 0.00 0.00 0.88; H2 -0.99 -1.12 1.48; C3 1.15 -0.06 1.72; C4 1.78 -1.27 2.13; H5 2.71 -1.20 2.70; H6 1.13 -2.11 2.39; N7 1.79 1.23 1.89; H8 1.17 1.90 2.36; H9 2.69 1.18 2.38; Mo(s) -1.14 -1.34 -0.27; Mo(s) 1.77 -1.29 -0.16; Mo(s) -1.04 1.51 -0.24; Mo(s) 1.86 1.62 -0.31"}}, "doubts": ["Some of these results are doubtful; see the notes after them."], "notes_on_the_results": {"doubts": ["CH2C(CH)NH2* had the program's warning on its electronic state: density in vacuum.", "CH2C(C)NH2* had the program's warning on its electronic state: density in vacuum.", "The top had the program's warning on its electronic state: density in vacuum."]}, "run_times": ["a search for a fragment's poses with the learned potential PET-MAD (117 atoms): 444 s on 16 vCPUs (AMD EPYC).", "a search for a step's saddles with the learned potential PET-MAD (117 atoms): 1,661 s on 16 vCPUs (Intel Xeon).", "rev-vdW-DF2 search for a saddle and its ends in our DFT code, with the learned potential PET-MAD choosing the steps, 2 runs (117 atoms): 450 to 1,604 s each on 16 vCPUs (AMD EPYC, Intel Xeon).", "rev-vdW-DF2 relaxation of a slab in our DFT code (108 atoms): 56 s on 16 vCPUs (AMD EPYC).", "rev-vdW-DF2 single point on a slab in our DFT code, with a search for lower electronic states, 3 runs (108 to 117 atoms): 35 to 473 s each on 16 vCPUs (AMD EPYC, Intel Xeon).", "r²SCAN+rVV10 single point on a slab in our DFT code, with a search for lower electronic states, 2 runs (108 to 117 atoms): 332 to 369 s each on 16 vCPUs (Intel Xeon).", "optB88-vdW single point on a slab in our DFT code, with a search for lower electronic states, 2 runs (108 to 117 atoms): 91 to 247 s each on 16 vCPUs (AMD EPYC, Intel Xeon).", "RPBE single point on a slab in our DFT code, with a search for lower electronic states, 2 runs (108 to 117 atoms): 80 to 180 s each on 16 vCPUs (Intel Xeon).", "searches for saddles and their ends with a learned potential, and not DFT (117 atoms): 19 s on one shared H100.", "rev-vdW-DF2 force constants of an adsorbate by finite differences in our DFT code, 2 runs (117 atoms): 654 to 861 s each on 16 vCPUs (AMD EPYC)."]}